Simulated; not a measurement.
{"formula": "Y10NiAl3", "space_group": "P6_3/mmc", "property": "vacancy", "of": {"defect": "Ni vacancy", "charge": 0}, "method": {"name": "r²SCAN supercell, relaxed in a fixed cell", "program": "dft", "known_error": "In 25 pure metals the vacancy's energy was 0.3 eV from the measured one on average and up to 1.1 eV off; no alloy or metallic compound was checked, and of magnetic compounds only two oxides, whose O vacancies were 0.3 and 0.9 eV too high."}, "notes": ["It is in a ferromagnetic supercell of 56 atoms that repeats every 9.7 Å.", "In the compound the chemical potential of Ni is at most its element's, and wherever it is lower, the vacancy costs less by as much."], "caution": "The crystal's structure or ground state is in some doubt; see the notes after the results.", "structure": {"cell": {"a": 9.696, "c": 9.453}, "sites": [["Y", "2a", 0, 0, 0], ["Y", "6h", 0.5438, 0.0876, 0.25], ["Y", "12k", 0.2076, 0.4152, 0.0641], ["Ni", "2c", "1/3", "2/3", 0.25], ["Al", "6h", 0.883, 0.766, 0.25]], "relaxed_in": "r²SCAN", "starting_structure": "a calculated one from the Materials Cloud three-dimensional crystals database, as copied in the data set Massive Atomic Diversity"}, "values": {"formation_energy_with_its_atom_put_in_its_element_eV": 1.5, "the_same_with_no_atom_moved_eV": 1.56, "element_as": "ferromagnetic fcc Ni (space group Fm-3m)", "change_of_net_moment_muB": 1.9}, "ground_state": {"method": "r²SCAN", "program": "dft", "energy_above_hull_meV_per_atom": 4, "magnetic_order": "ferromagnetic", "kind_of_order_is_decided_in_this_method": false}, "notes_on_the_results": {"notes": ["Relaxing moves the nearest atoms: 6 Y by 0.01 Å outwards.", "A learned potential (PET-OMat) gave DFT its first guess, and found no other low minimum by pushing the atoms around this vacancy.", "The remaining notes are on the crystal's structure and ground state.", "The magnetic order is undecided, since the lowest states are too close to rank with confidence. DFT often gives a metal weak moments that the real one lacks, so this one's may not be real."]}, "run_times": {"this_property": ["The learned potential PET-OMat, relaxations of a supercell with a vacancy (55 atoms, 1 defect position): 26 s on 16 vCPUs (Intel Xeon).", "r²SCAN relaxation in a fixed cell, 2 runs (18 k-points, spin-polarised, 4 steps): 91 s (55 atoms) and 3.0 min (56 atoms) on 16 vCPUs (Intel Xeon).", "r²SCAN single point, 4 runs (spin-polarised): from 33 s (28 atoms, 36 k-points) to 3.5 min (55 atoms, 108 k-points) on 16 vCPUs (Intel Xeon), summing to 6.6 min.", "Together these used 3.1 vCPU-hours.", "Its runs, timed or not, include those on the perfect crystal, but not any shared ones behind its element's energy."]}}